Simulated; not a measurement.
{"formula": "TiOF2", "space_group": "C222_1", "property": "Bader charges", "method": {"name": "r²SCAN, with Bader's analysis of the density", "program": "our DFT code", "known_error": "In our tests on over 100 crystals, our DFT code's and VASP's mean charges of an element differed by 0.01 e in the median, and by about 0.3 e at most, in perchlorates, where our DFT code's match a calculation with all the electrons."}, "notes": ["A Bader charge is not an oxidation state: in a salt it's usually smaller, and in an alloy it also counts how the atoms share the space.", "Our own script averages the atoms' charges, and gives any maximum of the density on a bond between two like atoms of a non-metal or metalloid to those atoms.", "The remaining notes are on the crystal's structure and ground state.", "In a wide-gap oxide of Ti, V, Nb, Ta, Mo or W, the gap in r²SCAN is typically 0 to 15% below the measured edge of absorption, by our tests."], "caution": "The crystal's structure or ground state is in some doubt; see the notes after the results.", "values": {"mean_charges_e": {"Ti": 2.44, "O": -1.01, "F": -0.71}, "mean_basin_volumes_Å3": {"Ti": 6.9, "O": 15.2, "F": 13.8}}, "structure": {"cell": {"a": 4.936, "b": 8.914, "c": 9.032}, "sites": [["Ti", "8c", 0.2237, 0.153, 0.3775], ["O", "4a", 0.6994, 0, 0], ["O", "4b", 0, 0.6472, 0.25], ["F", "4b", 0, 0.0221, 0.25], ["F", "4b", 0, 0.2903, 0.25], ["F", "8c", 0.1258, 0.1896, 0.9918]], "relaxed_in": "r²SCAN", "starting_structure": "a calculated one from the Alexandria database"}, "ground_state": {"method": "r²SCAN", "program": "our DFT code", "energy_above_hull_meV_per_atom": 28, "magnetic_order": "none"}, "notes_on_the_results": {"notes": ["The remaining notes are on the crystal's structure and ground state.", "The crystal's relaxation moved far from the starting structure.", "The crystal's relaxation began in space group P2_1 with 16 atoms in the primitive cell, and ended within 0.03 Å of the higher symmetry of space group C222_1.", "The crystal lies 28 meV per atom above another structure of this formula, one from our own calculations in space group P3_121."]}, "run_times": {"this_property": ["Our DFT code, r²SCAN single point with Bader charges (16 atoms, 180 k-points): 41 s on 4 vCPUs (Intel Xeon)."]}}